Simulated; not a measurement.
{"fragment": "CCHCHCCHCC", "formula": "C7H3", "face": "Rh(211)", "about": "Part of a network of reactions for the thermal atomic layer deposition of Rh on itself. The slab was cut from the crystal at rev-vdW-DF2's lattice (a = 3.811 Å), and is 8.4 Å thick, with its lowest 50% of atoms held. It has (111) terraces three atoms wide, between (100) steps. In rev-vdW-DF2's tests of this slab with Cl, CO and an adatom, a finer k-mesh than the energies' moved an energy of adsorption by up to 0.02 eV (1.3%), a wider cell (where the site was the same) by 0.006 eV (0.4%), and more held layers by 0.03 eV (1.7%), where the percentages are of those energies' mean size. The clean slab has no moment in rev-vdW-DF2, but r²SCAN+rVV10 has a magnetic state that is 2 meV an atom lower, which isn't used.", "method": "Plane-wave PAW DFT. rev-vdW-DF2 made the structures and vibrations, from starts that learned potentials proposed, and r²SCAN+rVV10, optB88-vdW and RPBE are single points on those structures. optB88-vdW is close kin to rev-vdW-DF2, so their agreement shows little, and RPBE has no dispersion, so it binds large fragments too weakly. A star marks what is adsorbed. Each fragment is alone in its cell on a clean face, where a film that grows is crowded and rough. Energies are electronic, with no zero-point energy unless they say so. The slab is Rh72, with its lowest 36 atoms held, in a cell of 1.07 nm² by 25 Å, with a dipole correction. Its k-mesh is 2×2 shifted for structures and 3×3 for energies, which are extrapolated from a Gaussian smearing of 0.2 eV. Each energy had a search for lower electronic states. rev-vdW-DF2's also tested for a magnet, and the other methods have spin only where it found one. Free molecules and solids were relaxed in rev-vdW-DF2 too, in cells and meshes of their own, and each method has one cutoff for them and the slab. Atoms count as bonded within 1.22 times the sum of their covalent radii plus 0.1 Å, and hollows of different stacking aren't told apart. Wavenumbers are with the slab held still, so by the reduced mass the stretch of a bond to one of its atoms is too low, by up to about half where that atom is much the lighter.", "search": "The learned potential PET-MAD relaxed 112 starts, which were made by docking it at random sites. It then tried 96 changes to the lowest. Another learned potential relaxed 144 more starts. DFT relaxed 5 of the proposed structures.", "known_errors": ["Against 9 binding energies of H, O and small molecules on Ru, Rh and Ir, derived from measurements, the mean absolute error was 0.33 eV (29% of the mean size) in rev-vdW-DF2, 0.49 (43%) in r²SCAN+rVV10, 0.33 (29%) in optB88-vdW and 0.29 (25%) in RPBE. In rev-vdW-DF2, all of them were too strong. RPBE's error is mostly that of NH₃ and two alkanes, which it binds too weakly or not at all. In rev-vdW-DF2, 7 differences between them of over 0.2 eV (0.61 on average) were 25% off, and 100% had the right sign. So rev-vdW-DF2 missed our pass mark (0.2 eV and 25%, with differences under 50% off and 85% right in sign). Trends between faces are barely tested. No measured case had a halogen, a precursor or a large ligand, or was on Mo or a compound.", "A random 75 early fragments were searched again, about three times as hard and from another seed. In rev-vdW-DF2 that found a state over 0.1 eV lower (3% of a mean formation energy) in 6 of them, by at most 0.8 eV. The larger ones among them had had about 50 to 65 starts on PET-MAD, where later ones have 112."], "first_starts_that_became_something_else_on_PET-MAD": {"cyclo[CCCCHCCHCH]*": 2, "cyclo[C(C)C(CHCHC)CH]*": 1, "cyclo[CCCH(C)CHCCH]*": 1, "CCCHCCHCC* + H*": 1, "others": 1}, "formation_energy_eV": {"reaction": "7 CH4(g) → CCHCHCCHCC* + 12.5 H2(g)", "rev-vdW-DF2": 7.07, "r²SCAN+rVV10": 7.74, "optB88-vdW": 7.39, "RPBE": 9.82, "range": "2.75 eV, 34% of their mean size (0.67 eV without RPBE)", "signs": "agree"}, "in_rev-vdW-DF2": {"bonded": "C to 4 Rh; C to 2 Rh (×2); C to 1 Rh (×3); C to 3 Rh", "bonds_to_the_slab_Å": {"C1–Rh(s)": [2.02, 2.07, 2.27, 2.35], "C2–Rh(s)": [2.03, 2.12], "C3–Rh(s)": [2.42], "C5–Rh(s)": [2.04, 2.08], "C6–Rh(s)": [2.4], "C8–Rh(s)": [2.27], "C10–Rh(s)": [1.98, 1.98, 2.06]}, "own_bonds_Å": {"C1–C2": 1.39, "C2–C3": 1.43, "C3–C5": 1.47, "C5–C6": 1.45, "C6–C8": 1.46, "C8–C10": 1.46}, "bader_charge_e": -1.05, "bader_charges_e": {"C1": -0.29, "C2": -0.27, "C3": -0.02, "C5": -0.18, "C6": -0.07, "C8": -0.07, "C10": -0.33}, "work_function_eV": {"clean": 5.15, "with_it": 4.63}, "d_band_centre_of_the_bonded_atoms_when_clean_eV": -1.76, "largest_move_of_a_slab_atom_Å": 0.2, "wavenumbers_cm-1": "166 243 254 317 343 376 386 396 432 439 453 498 540 559 680 749 795 844 924 961 1067 1095 1164 1267 1278 1351 1420 2991 3001 3008", "poses_and_their_eV_above_it_on_the_structures_mesh": [["C to 3 Rh (×2); C to 2 Rh (×3); C to 1 Rh (×2)", -0.02], ["C to 4 Rh; C to 2 Rh (×2); C to 1 Rh (×3); C to 3 Rh", 0.0], ["C to 4 Rh (×2); C to 2 Rh (×2); C to 1 Rh (×3)", 0.04], ["C to 4 Rh (×2); C to 2 Rh (×2); C to 1 Rh (×3)", 0.16], ["C to 4 Rh; C to 2 Rh; C to 1 Rh; C to 3 Rh", 0.28]], "structure_Å": "C1 0.00 0.00 0.28; C2 -0.83 1.09 0.55; C3 -1.92 1.61 1.30; H4 -1.99 1.41 2.38; C5 -2.81 2.63 0.72; C6 -3.90 3.19 1.49; H7 -4.07 2.78 2.49; C8 -4.65 4.41 1.20; H9 -5.28 4.78 2.02; C10 -4.19 5.40 0.24; Rh(s) 1.38 -0.23 -1.25; Rh(s) -0.66 1.47 -1.44; Rh(s) -2.21 -0.45 0.07; Rh(s) 0.00 -2.01 0.09; Rh(s) -2.73 3.08 -1.27; Rh(s) -4.26 1.29 0.06; Rh(s) -6.19 3.17 0.08; Rh(s) -4.89 4.77 -1.51; Rh(s) -4.58 7.26 -0.55; Rh(s) -2.42 5.64 -0.61"}, "run_times": ["a search for a fragment's poses with the learned potential PET-MAD (82 atoms): 944 s on 16 vCPUs (AMD EPYC).", "relaxations with a learned potential, and not DFT (82 atoms): 27 s on one shared H100.", "rev-vdW-DF2 relaxation of a slab, 6 runs (72 to 82 atoms): 34 to 322 s each on 16 vCPUs (AMD EPYC, Intel Xeon).", "rev-vdW-DF2 single point on a slab, with a search for lower electronic states, 4 runs (72 to 82 atoms): 25 to 681 s each on 16 vCPUs (AMD EPYC, Intel Xeon).", "r²SCAN+rVV10 single point on a slab, with a search for lower electronic states, 2 runs (72 to 82 atoms): 122 to 183 s each on 16 vCPUs (AMD EPYC).", "optB88-vdW single point on a slab, with a search for lower electronic states, 2 runs (72 to 82 atoms): 38 to 53 s each on 16 vCPUs (AMD EPYC).", "RPBE single point on a slab, with a search for lower electronic states, 2 runs (72 to 82 atoms): 29 to 46 s each on 16 vCPUs (AMD EPYC).", "rev-vdW-DF2 force constants of an adsorbate by finite differences in the DFT code, 2 runs (82 atoms): 573 to 805 s each on 16 vCPUs (AMD EPYC)."]}